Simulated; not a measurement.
{"formula": "Sn2P2O7", "space_group": "C2/c", "property": "Bader charges", "method": {"name": "r²SCAN+rVV10, with Bader's analysis of the density", "program": "our DFT code", "known_error": "In our tests on over 100 crystals, our DFT code's and VASP's mean charges of an element differed by 0.01 e in the median, and by about 0.3 e at most, in perchlorates, where our DFT code's match a calculation with all the electrons."}, "notes": ["Sites are numbered by element in the order of the structure's list, and are given only where an element's atoms differ by 0.05 e or more.", "A Bader charge is not an oxidation state: in a salt it's usually smaller, and in an alloy it also counts how the atoms share the space.", "Our own script averages the atoms' charges, and gives any maximum of the density on a bond between two like atoms of a non-metal or metalloid to those atoms.", "The values leave out spin–orbit coupling.", "The remaining notes are on the crystal's structure and ground state.", "The gap in r²SCAN+rVV10 is typically 20 to 30% too narrow, by our tests."], "caution": "The crystal's structure or ground state is in some doubt; see the notes after the results.", "values": {"mean_charges_e": {"Sn": 1.5, "P": 3.88, "O": -1.54}, "charges_of_unlike_sites_e": {"O1": -1.6, "O2": -1.54, "O3": -1.52, "O4": -1.52}, "mean_basin_volumes_Å3": {"Sn": 22.8, "P": 2.8, "O": 16.0}}, "structure": {"cell": {"a": 6.868, "b": 8.157, "c": 11.715, "beta": 96.61}, "sites": [["Sn", "8f", 0.0372, 0.1916, 0.0529], ["P", "8f", 0.1877, 0.443, 0.7089], ["O", "4e", 0, 0.6503, 0.25], ["O", "8f", 0.1143, 0.3957, 0.1568], ["O", "8f", 0.1675, 0.0354, 0.1846], ["O", "8f", 0.238, 0.17, 0.3809]], "relaxed_in": "r²SCAN+rVV10", "starting_structure": "a calculated one from the Alexandria database"}, "ground_state": {"method": "r²SCAN+rVV10", "program": "our DFT code", "energy_above_hull_meV_per_atom": 41, "magnetic_order": "none"}, "notes_on_the_results": {"notes": ["The remaining notes are on the crystal's structure and ground state.", "The crystal lies 41 meV per atom above another structure of this formula, a measured one (COD 4000542) in space group P-1."]}, "run_times": {"this_property": ["Our DFT code, r²SCAN+rVV10 single point with Bader charges (22 atoms, 147 k-points): 16 s on 16 vCPUs (Intel Xeon)."]}}